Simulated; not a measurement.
{"fragment": "TiCl", "formula": "TiCl", "face": "C54-TiSi₂(131)", "about": "Part of a network of reactions for the thermal atomic layer deposition of TiSi2 on itself. The slab was cut from the crystal at rev-vdW-DF2's lattice (a = 4.805, b = 8.267, c = 8.541 Å), and is 7.5 Å thick, with its lowest 50% of atoms held and Si and Ti outermost. In rev-vdW-DF2 its surface energy is 10% above that of the lowest face that was tried, (111), at chemical potentials midway between those of the film's equilibria with its two neighbouring solids. In rev-vdW-DF2's tests of this slab with Cl, CO and an adatom, a finer k-mesh than the energies' moved an energy of adsorption by up to 0.01 eV (0.8%), a wider cell (where the site was the same) by 0.008 eV (0.5%), and more held layers by 0.01 eV (0.7%), where the percentages are of those energies' mean size. By rev-vdW-DF2's static energies this ending would take up more Si even at the film's Si-poor limit, so a lone fragment here binds to a face that would probably be partly covered. The film is taken to be this form of the crystal, though it may grow in another, or be amorphous.", "method": "Plane-wave PAW DFT. rev-vdW-DF2 made the structures and vibrations, from starts that learned potentials proposed, and r²SCAN+rVV10, optB88-vdW and RPBE are single points on those structures. optB88-vdW is close kin to rev-vdW-DF2, so their agreement shows little, and RPBE has no dispersion, so it binds large fragments too weakly. A star marks what is adsorbed. Each fragment is alone in its cell on a clean face, where a film that grows is crowded and rough. Energies are electronic, with no zero-point energy unless they say so. The slab is Ti24Si48, with its lowest 36 atoms held, in a cell of 1.11 nm² by 25 Å, with a dipole correction. Its k-mesh is 2×2 shifted for structures and 3×3 shifted for energies, which are extrapolated from a Gaussian smearing of 0.2 eV. Each energy had a search for lower electronic states. rev-vdW-DF2's also tested for a magnet, and the other methods have spin only where it found one. Free molecules and solids were relaxed in rev-vdW-DF2 too, in cells and meshes of their own, and each method has one cutoff for them and the slab. Atoms count as bonded within 1.22 times the sum of their covalent radii plus 0.1 Å, and hollows of different stacking aren't told apart. Wavenumbers are with the slab held still, so by the reduced mass the stretch of a bond to one of its atoms is too low, by up to about half where that atom is much the lighter.", "search": "The learned potential PET-MAD relaxed 40 starts, which were made by docking it at random sites. It then tried 16 changes to the lowest. Another learned potential relaxed 48 more starts. DFT relaxed 5 of the proposed structures.", "known_errors": ["Against 9 binding energies of H, O and small molecules on Ru, Rh and Ir, derived from measurements, the mean absolute error was 0.33 eV (29% of the mean size) in rev-vdW-DF2, 0.49 (43%) in r²SCAN+rVV10, 0.33 (29%) in optB88-vdW and 0.29 (25%) in RPBE. In rev-vdW-DF2, all of them were too strong. RPBE's error is mostly that of NH₃ and two alkanes, which it binds too weakly or not at all. In rev-vdW-DF2, 7 differences between them of over 0.2 eV (0.61 on average) were 25% off, and 100% had the right sign. So rev-vdW-DF2 missed our pass mark (0.2 eV and 25%, with differences under 50% off and 85% right in sign). Trends between faces are barely tested. No measured case had a halogen, a precursor or a large ligand, or was on Mo or a compound.", "In all 26 whole reactions that were checked against tabulated enthalpies (of metal halides, carbonyls and RuO₄), all four methods put the way from the gaseous precursor to the film too far uphill, by a mean 1.6 to 1.9 eV a molecule (47% to 57% of the mean size). Their spread doesn't show this error, and how it's shared among the steps is unknown.", "A random 75 early fragments were searched again, about three times as hard and from another seed. In rev-vdW-DF2 that found a state over 0.1 eV lower (3% of a mean formation energy) in 6 of them, by at most 0.8 eV. The larger ones among them had had about 50 to 65 starts on PET-MAD, where later ones have 112."], "formation_energy_eV": {"reaction": "Ti(solid) + HCl(g) → TiCl* + 0.5 H2(g)", "rev-vdW-DF2": -2.37, "r²SCAN+rVV10": -2.55, "optB88-vdW": -2.45, "RPBE": -2.01, "range": "0.54 eV, 23% of their mean size (0.18 eV without RPBE)", "signs": "agree"}, "in_rev-vdW-DF2": {"bonded": "Ti to 4 Si and 2 Ti; Cl to 1 Ti", "bonds_to_the_slab_Å": {"Ti1–Si(s)": [2.31, 2.66, 2.7, 2.83], "Ti1–Ti(s)": [2.91, 3.14], "Cl2–Ti(s)": [2.46]}, "own_bonds_Å": {"Ti1–Cl2": 2.42}, "bader_charge_e": 0.45, "bader_charges_e": {"Ti1": 1.14, "Cl2": -0.69}, "work_function_eV": {"clean": 4.38, "with_it": 4.33}, "d_band_centre_of_the_bonded_atoms_when_clean_eV": 1.09, "largest_move_of_a_slab_atom_Å": 0.5, "wavenumbers_cm-1": "79 108 130 175 265 305", "poses_and_their_eV_above_it_on_the_structures_mesh": [["Ti to 4 Si and 2 Ti; Cl to 1 Ti", 0.0], ["Ti to 3 Si and 2 Ti; Cl to 1 Ti", 0.07], ["Ti to 3 Si and 2 Ti; Cl to 1 Ti", 0.15], ["Ti to 3 Si and 1 Ti", 0.3]], "structure_Å": "Ti1 0.00 0.00 1.22; Cl2 1.07 -1.83 2.38; Ti(s) -2.11 0.72 -0.65; Si(s) 0.39 -0.59 -0.98; Si(s) -1.70 -1.71 0.09; Si(s) 1.96 1.45 0.05; Ti(s) 0.97 -2.76 0.10; Si(s) -0.54 2.53 0.08"}, "run_times": ["a search for a fragment's poses with the learned potential PET-MAD (74 atoms): 215 s on 16 vCPUs (Intel Xeon).", "relaxations with a learned potential, and not DFT (74 atoms): 6 s on one shared H100.", "rev-vdW-DF2 relaxation of a slab, 6 runs (72 to 74 atoms): 31 to 311 s each on 16 vCPUs (AMD EPYC, Intel Xeon).", "rev-vdW-DF2 single point on a slab, with a search for lower electronic states, 4 runs (72 to 74 atoms): 14 to 421 s each on 16 vCPUs (AMD EPYC, Intel Xeon).", "r²SCAN+rVV10 single point on a slab, with a search for lower electronic states, 2 runs (72 to 74 atoms): 104 to 181 s each on 16 vCPUs (AMD EPYC).", "optB88-vdW single point on a slab, with a search for lower electronic states, 2 runs (72 to 74 atoms): 31 to 44 s each on 16 vCPUs (AMD EPYC).", "RPBE single point on a slab, with a search for lower electronic states, 2 runs (72 to 74 atoms): 37 to 40 s each on 16 vCPUs (Intel Xeon).", "rev-vdW-DF2 force constants of an adsorbate by finite differences in the DFT code (74 atoms): 102 s on 16 vCPUs (AMD EPYC)."]}